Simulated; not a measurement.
{"formula": "Na5SiP3", "space_group": "P2_1/c", "property": "refractive index and optical absorption", "method": {"name": "r²SCAN by independent particles, moved to HSE06's gap, without excitons, local fields, phonons or spin–orbit coupling", "program": "dft", "known_error": "In our tests on 54 crystals with direct gaps over 1.2 eV, it missed the refractive index measured below the gap by 3% on average, while Abbe numbers were about a quarter too high, and absorption near the edge was often only half the measured."}, "notes": ["The onsets share the error of HSE06's gap. In our tests on 150 semiconductors to which it gave 1 to 4 eV, HSE06 missed the measured gap by 0.3 eV on average, and was up to about 1 eV too narrow in ionic ones.", "Coordinates of k are in the reciprocal axes of the conventional cell.", "The remaining notes are on the crystal's structure and ground state.", "The gap in r²SCAN is typically 20 to 30% too narrow, by our tests."], "caution": "Some of these results are doubtful; see the notes after them.", "values": {"refractive_index_at_long_wavelengths": 2.54, "electronic_permittivity": 6.43, "refractive_index_at_589_nm": 2.9, "refractive_index_at_589_nm_by_polarisation": {"along b": 2.83, "at 5° from c": 2.86, "nearly perpendicular to the bc plane": 3.02}, "birefringence_at_long_wavelengths": 0.071, "birefringence_at_589_nm": 0.194, "abbe_number": null, "onset_of_direct_absorption_at_1_per_μm_eV": 2.18, "onset_above_band_gap_eV": 0.15, "onset_of_direct_absorption_at_10_per_μm_eV": 2.79, "direct_absorption_at_589_nm_per_μm": 0.2, "efficiency_of_an_ideal_solar_cell_0.5_μm_thick_by_direct_absorption_percent": 17.1}, "structure": {"cell": {"a": 7.892, "b": 7.275, "c": 15.196, "beta": 120.67}, "sites": [["Na", "4e", 0.0541, 0.0076, 0.2427], ["Na", "4e", 0.2434, 0.5268, 0.5811], ["Na", "4e", 0.3369, 0.6556, 0.2583], ["Na", "4e", 0.3411, 0.1633, 0.9187], ["Na", "4e", 0.4131, 0.0156, 0.5881], ["Si", "4e", 0.0109, 0.1385, 0.5834], ["P", "4e", 0.019, 0.181, 0.4348], ["P", "4e", 0.2596, 0.7422, 0.4207], ["P", "4e", 0.2972, 0.2291, 0.7212]], "relaxed_in": "r²SCAN", "starting_structure": "a calculated one from the Materials Project"}, "ground_state": {"method": "r²SCAN", "program": "dft", "energy_above_hull_meV_per_atom": 0, "magnetic_order": "none"}, "notes_on_the_results": {"notes": ["Every transition is moved up by 0.37 eV, which makes the least direct gap 2.09 eV, as in HSE06. The band gap in HSE06 is 2.03 eV, and without phonons nothing is absorbed between the two.", "The transition across r²SCAN's least direct gap, at a point near k = (0.3, 0.4, −0.2), is weak: its Kane energy 2|p|²/m is 0.02 eV, as a mean over polarisations. The first transition at that point whose mean Kane energy is 1 eV or more lies 1.60 eV higher.", "Some polarisation reaches 1 per μm at 2.13 eV, and at 2.34 eV all of them do, a spread of 0.21 eV. The first polarisation lies perpendicular to the bc plane and the last at 4° from c, 87° apart.", "Up to 9 eV, the mean ε₂, smoothed by 0.1 eV, has a peak of 10 at 5.2 eV.", "Light of 589 nm lies above the direct gap, so the index there is the real part of a complex one, which we haven't tested and which can change fast with the wavelength. The mean index rises by 0.3417 from 656 to 486 nm, for an Abbe number of 5.6, which doesn't count, since the crystal absorbs at or near those wavelengths.", "Sunlight (AM1.5G) offers 13.8 mA/cm² above the band gap of 2.03 eV, of which a film 500 nm thick on a mirror, with no reflection at its front, absorbs 10.7 by direct transitions. With only the radiative loss of a perfect absorber with that gap, a film's efficiency would be 17.1%."]}, "run_times": {"this_property": ["HSE06 single point with band energies (36 atoms, 18 k-points, bands at 9 k-points): 64 s on 32 vCPUs (AMD EPYC).", "r²SCAN single point with independent-particle optics, 2 runs (36 atoms, 24 k-points): 19 s (1 k-point for the optics, 58 empty bands) and 17 min (142 empty bands, k·p interpolation between the k-points) on 16 vCPUs (AMD EPYC).", "Together these used 5.1 vCPU-hours."]}}